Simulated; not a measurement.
{"formula": "Ni2PtSb", "space_group": "P4/mmm", "property": "optical response and colour of a metal", "method": {"name": "r²SCAN", "program": "dft", "known_error": "In our tests on 21 metals, its reflectance near 633 nm missed the measured one by 4 percentage points in the median, but by 19 to 28 in copper, TiN and AuAl₂, and in an earlier test by 38 in VN."}, "notes": ["The spectrum is that of independent particles, without local fields or spin–orbit coupling. The free electrons' damping isn't calculated, but taken as 0.1 eV. The transitions between bands are smeared by 0.1 eV, and their lifetimes, which would smooth peaks and dips, are left out.", "A reflectance is a flat surface's at normal incidence, and the colour is that of its mirror reflection in daylight. They and ε are means over polarisations. The film is free-standing and has that mean ε, and the sunlight is AM1.5G. The sphere is far smaller than the wavelength, and a value for a range is a mean over photon energy.", "These are the figures of the magnetic order that is given, and can change much with that order. The plasma energy and colour can be far off if the moments are false.", "The lowest plasmon is taken as the first energy at which ε₁ rises through zero with an ε₂ under 2, or under 5 if that zero is sharp. The strongest peak of energy loss can lie far higher. Over 8 eV ε₁ often grazes zero, so the plasmon can be many eV wide, and another zero could have counted. Its energy hasn't been tested against measurement."], "caution": "The crystal's structure or ground state is in some doubt; see the notes after the results.", "structure": {"cell": {"a": 3.92, "c": 3.64}, "sites": [["Ni", "2e", 0, 0.5, 0.5], ["Pt", "1a", 0, 0, 0], ["Sb", "1c", 0.5, 0.5, 0]], "relaxed_in": "r²SCAN", "starting_structure": "a calculated one from the Alexandria database"}, "values": {"unscreened_plasma_energy_of_free_electrons_eV": 4.12, "least_unscreened_plasma_energy_over_polarisations_eV": 2.4, "polarisation_of_plasmon_and_onset": "across c", "lowest_plasmon_eV": 16.09, "interband_onset_eV": null, "reflectance_percent": {"450 nm": 51, "550 nm": 60, "633 nm": 64, "650 nm": 65}, "permittivity_at_633_nm": {"ε1": -7.5, "ε2": 27}, "interband_ε2": {"0.5 eV": 34, "0.75 eV": 27, "1 eV": 23, "1.25 eV": 28, "1.5 eV": 48, "2 eV": 26, "3 eV": 13, "5 eV": 9.7}, "plasmonic_quality_−ε1/ε2_at_633_nm": 0.28, "colour_CIELAB": {"L*": 82, "a*": 0, "b*": 8, "C*": 8}, "sunlight_absorbed_by_an_opaque_piece_percent": 40, "daylight_through_a_10_nm_film_percent": 20, "width_of_hyperbolic_range_eV": 0.0, "absorption_of_a_small_sphere_in_water_um2_per_um3": {"400 to 700 nm": 15, "700 to 1350 nm": 3.2}, "mean_interband_ε2_from_800_to_2500_nm": 30}, "ground_state": {"method": "r²SCAN", "program": "dft", "energy_above_hull_meV_per_atom": 101, "magnetic_order": "antiferromagnetic", "kind_of_order_is_decided_in_this_method": false}, "notes_on_the_results": {"notes": ["The free electrons' plasma energy is 4.12 eV (4.8 across c and 2.4 along c). The plasmon is given for light polarised across c, where the crystal conducts best. That polarisation's ε₁ first rises through zero at 0.94 eV, but with an ε₂ of 26 that is too damped to count as a plasmon. The lowest zero that is sharp, or has little loss, is the plasmon at 16.09 eV.", "Up to 8 eV, the mean ε₂ of the transitions between bands has a local peak of 49 at 1.6 eV. For light polarised across c, the ε₂ of the transitions between bands is already over 1 at 0.3 eV, the lowest energy that is looked at, so no onset is given. A clear window, in which it stays under 1 just above the plasmon, is looked for only where the plasmon lies under 5 eV.", "The absorption of a small sphere of it in water has no strong, clear peak between 0.5 and 5 eV, but rises to 47 μm² per μm³ by 5 eV. The sphere's plasmon needs ε₁ near −3.5 and a small ε₂.", "From 2.76 eV to 3.93 eV, ε₁ is negative for one polarisation and positive for another, and that is the widest of several such stretches. But to count as hyperbolic it has to be larger in size than ε₂ in both, and no such range is 0.05 eV wide. Within that stretch it comes nearest at 3.72 eV, where ε is −2.2 + 11i across c and 3.0 + 13i along c.", "The remaining notes are on the crystal's structure and ground state.", "The magnetic order is undecided, since the lowest states are too close to rank with confidence. Only some starts reach its moments, and DFT often gives such a metal moments that the real one lacks, so this one's may not be real."]}, "run_times": {"this_property": ["r²SCAN single point with independent-particle optics (8 atoms, 2,025 k-points, 138 bands, k·p interpolation between the k-points, spin-polarised): 2.9 min on 16 vCPUs (AMD EPYC)."]}}